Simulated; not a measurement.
{"formula": "Mn3RhPt4", "space_group": "Cmmm", "property": "relaxed structure and formation energy", "method": {"name": "r²SCAN", "program": "our DFT code", "known_error": "On magnetic metals in our tests, it missed measured formation enthalpies by 0.08 eV per atom and volumes by 2% on average. Its competing phases and elements may have used any of our builds. Put on one zero, their energies agreed within 0.13 meV per atom in nine of ten, but about one magnetic run in fifty ended in another state."}, "notes": ["A learned potential took the relaxation's first steps, and DFT finished it. No distortion of lower symmetry was looked for, except any that an order of spins or orbitals brings, so the crystal may be unstable against one.", "The values with spin–orbit coupling rest on a further run, with no atom moved and the spins started along c. All the others leave it out. In our tests on six compounds, our DFT code and VASP differed by 0.01 eV per atom on average in the coupling's effect on the formation energy.", "The hull is built from a list of measured and predicted phases of these elements, in the same method. Most of those were relaxed by a learned potential and then loosely by DFT, which in a few left the potential's cell as it was.", "In our tests the cohesive energies of 22 transition metals missed by 0.4 eV per atom on average, and a compound carries its elements' errors in proportion.", "The states at the Fermi level are averaged over about 0.1 eV.", "A label such as Mn1 counts that element's sites, in the structure's order.", "The formation energy is relative to antiferromagnetic δ-Mn (lower in r²SCAN than its usual form), fcc Rh and fcc Pt.", "Our list of phases has no other structure of this formula, so none was compared.", "r²SCAN can give a metal moments that are too large, or that the real one lacks, and can choose the wrong order.", "r²SCAN's large moments on Mn made several metals' volumes over 5% too large in our tests."], "values": {"formation_energy_eV_per_atom": -0.584, "energy_above_hull_meV_per_atom": 22, "cohesive_energy_eV_per_atom": 5.32, "band_gap_eV": 0.0, "states_at_fermi_level_per_eV_per_atom": 0.59, "unenhanced_sommerfeld_coefficient_mJ_per_K2_per_mol_of_atoms": 1.39, "density_g_per_cm3": 14.88, "volume_Å3_per_atom": 14.62, "magnetic_order": "ferrimagnetic", "kind_of_order_is_decided_in_this_method": true, "net_moment_μB_per_formula_unit": 4.49, "formation_energy_with_spin_orbit_eV_per_atom": -0.568, "band_gap_with_spin_orbit_eV": 0.0, "states_at_fermi_level_with_spin_orbit_per_eV_per_atom": 0.59, "dimensions_of_bonding": 3, "is_polar": false, "nearest_neighbours_Å": {"Mn–Pt": 2.68, "Mn–Rh": 2.7}, "neighbours": {"Mn1": "8 Pt (4 at 2.68 and 4 at 2.73 Å) and 4 Mn at 2.84 Å [cuboctahedron]", "Mn2": "2 Rh at 2.70 Å, 8 Pt (2 at 2.71, 4 at 2.73 and 2 at 2.76 Å) and 2 Mn at 2.84 Å [cuboctahedron]", "Rh": "4 Mn at 2.70 Å and 8 Pt (4 at 2.73 and 4 at 2.78 Å) [cuboctahedron]", "Pt1": "6 Mn at 2.73 Å, 2 Rh at 2.73 Å and 4 Pt at 2.77 Å [cuboctahedron]", "Pt2": "6 Mn (2 at 2.68, 2 at 2.71 and 2 at 2.76 Å), 4 Pt at 2.77 Å and 2 Rh at 2.78 Å [cuboctahedron]"}, "shortest_distances_of_other_pairs_Å": {"Rh–Rh": 3.92}, "lowest_mixture_of_other_formulas": [{"formula": "Mn3Pt5", "space_group": "Cmmm", "share_of_atoms": 0.5, "formation_energy_eV_per_atom": -0.642, "structure_is_by_analogy": true}, {"formula": "MnPt", "space_group": "P4/mmm", "share_of_atoms": 0.375, "formation_energy_eV_per_atom": -0.76, "structure_is_from": "the Materials Project"}, {"formula": "Rh", "share_of_atoms": 0.125}], "energy_above_that_mixture_meV_per_atom": 22}, "structure": {"cell": {"a": 7.619, "b": 7.837, "c": 3.917}, "sites": [["Mn", "2a", 0, 0, 0], ["Mn", "4j", 0, 0.2625, 0.5], ["Rh", "2b", 0.5, 0, 0], ["Pt", "4e", 0.25, 0.25, 0], ["Pt", "4h", 0.2407, 0, 0.5]], "relaxed_in": "r²SCAN", "before_relaxation": {"source": "a calculated one from the Open Quantum Materials Database", "space_group": "Cmmm", "cell": {"a": 7.522, "b": 7.982, "c": 3.955}, "sites": [["Mn", "2a", 0, 0, 0], ["Mn", "4j", 0, 0.2713, 0.5], ["Rh", "2b", 0.5, 0, 0], ["Pt", "4e", 0.25, 0.25, 0], ["Pt", "4h", 0.232, 0, 0.5]]}}, "run_times": {"relaxation_and_ground_state": ["The learned potential PET-OMat, first guess at the structure, which DFT may not use (8 atoms): 13 s on 4 vCPUs (AMD EPYC).", "Our DFT code, r²SCAN single point, 6 runs (8 atoms, spin-polarised): from 13 s (72 k-points) to 26 s (360 k-points, light settings) on 4 vCPUs (AMD EPYC), summing to 2.0 min.", "Our DFT code, r²SCAN single point, 12 runs (spin-polarised): from 13 s (16 atoms, 180 k-points, light settings) to 23 s (16 atoms, 192 k-points, light settings) on 16 vCPUs (AMD EPYC), summing to 3.5 min.", "Our DFT code, r²SCAN relaxation, 3 runs (spin-polarised, 6 steps): from 13 s (8 atoms, 300 k-points) to 58 s (16 atoms, 180 k-points) on 16 vCPUs (AMD EPYC), summing to 85 s.", "Our DFT code, r²SCAN single point with band energies (8 atoms, 800 k-points, bands at 283 k-points, spin-polarised): 22 s on 16 vCPUs (AMD EPYC).", "Our DFT code, r²SCAN single point with density of states (8 atoms, 192 k-points, 1,536-point k-mesh for the density of states, spin-polarised): 16 s on 16 vCPUs (AMD EPYC).", "Our DFT code, r²SCAN+SOC single point with density of states (8 atoms, 192 k-points, 1,536-point k-mesh for the density of states): 36 s on 16 vCPUs (AMD EPYC).", "Together these used 1.8 vCPU-hours."]}}